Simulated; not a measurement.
{"formula": "La2CoAu", "space_group": "R-3m", "property": "orbital make-up of the electronic states", "method": {"name": "r²SCAN, with Löwdin's projections of the states", "program": "our DFT code", "known_error": "In our tests on 61 crystals, our DFT code and VASP agreed within 0.05 eV on a centre and 1 point on a share nine times in ten, but another choice of orbitals often changes a share by 10 to 60% of itself, and typically moves a centre by 0.1 eV, or by 0.3 for an early metal's d and 0.7 for a metal's p."}, "notes": ["Our DFT code projects the states on free atoms' orbitals, made orthogonal by Löwdin's method, and our own script averages over energy, so counts and shares are approximate.", "A shell's centre is the mean energy of the middle 80% of its filled states, over all its element's atoms, and its marks are the means around their 10% and 90% points. Its count includes its share of the bonds, so a formally empty shell has one too.", "Energies are from the Fermi level, and states are counted down to −12 eV, or −17 for La 5d. A shell may have gaps between its marks, so its centre is a mean and needn't be a level. Weight in a distant band can pull a mark far out, and the centre too.", "Densities of states are of both spins, and are converged to about 5%, except beside narrow peaks and in dips. Those at the Fermi level are averaged over about 0.1 eV, so beside a steep edge they take in its tail.", "The rest of the states lies in shells that aren't named, such as most elements' outer s, or in no orbital, as between the atoms. Most metals' empty p shells aren't projected on, so their neighbours' counts and shares take in part of that weight.", "The d shell of La is wide enough to take in part of the neighbours' states, so its weight in the filled states and at the Fermi level can be too high.", "The f shell of La is empty in the free atom, so its count is mixed in from other states, and its weight in the filled states and at the Fermi level depends much on the projection.", "These states are calculated without spin–orbit coupling, which would split Au 5d.", "The remaining notes are on the crystal's structure and ground state.", "r²SCAN puts the magnetic metals Cr, Fe and Co too low in energy beside many of their compounds, so one that has been made can seem unstable, most of all where that element is among its competing phases."], "caution": "The crystal's structure or ground state is in some doubt; see the notes after the results.", "values": {"filled_shells": {"La 5d": {"electrons_per_atom": 2.2, "centre_eV": -1.92, "lower_mark_eV": -4.6, "upper_mark_eV": -0.4}, "La 4f": {"electrons_per_atom": 0.2, "centre_eV": -1.29, "lower_mark_eV": -3.7, "upper_mark_eV": -0.4}, "Co 3d": {"electrons_per_atom": 8.0, "centre_eV": -1.24, "lower_mark_eV": -1.8, "upper_mark_eV": -0.9}, "Au 5d": {"electrons_per_atom": 9.6, "centre_eV": -4.86, "lower_mark_eV": -5.1, "upper_mark_eV": -4.4}}, "states_at_the_fermi_level_per_eV_per_atom": 0.41, "mean_states_per_eV_per_atom_in_ranges_from_the_fermi_level": {"−1.5 to 0 eV": 1.6, "−0.3 to 0 eV": 0.43, "0 to 0.3 eV": 0.6, "0 to 1.5 eV": 1.08}, "shares_at_the_fermi_level_percent": {"La 5d": 53, "Co 3d": 12, "La 4f": 6, "Au 5d": 2, "the rest": 27}, "states_at_the_fermi_level_per_eV_per_atom_of_its_element": {"La 5d": 0.44, "La 4f": 0.051, "Co 3d": 0.19, "Au 5d": 0.025}}, "structure": {"cell": {"a": 4.08, "c": 21.887}, "sites": [["La", "6c", 0, 0, 0.2633], ["Co", "3a", 0, 0, 0], ["Au", "3b", 0, 0, 0.5]], "relaxed_in": "r²SCAN", "starting_structure": "a calculated one from the Alexandria database"}, "ground_state": {"method": "r²SCAN", "program": "our DFT code", "energy_above_hull_meV_per_atom": 191, "magnetic_order": "none"}, "notes_on_the_results": {"notes": ["Within 1.5 eV of the Fermi level the density of states, per eV and atom and averaged over about 0.1 eV, is highest (3.28) at −1.30 eV. It stays above half of that from −1.53 to −0.83 eV, which reaches beyond those 1.5 eV. Within 1.5 eV of the Fermi level it is lowest (0.38) at −0.05 eV.", "The remaining notes are on the crystal's structure and ground state.", "Another structure of this formula, one built by analogy in space group Fm-3m, lies 29 meV per atom below the crystal."]}, "run_times": {"this_property": ["Our DFT code, r²SCAN single point with density of states (4 atoms, 10×10×10 k-mesh, 19×19×19 k-mesh for the density of states): 17 s on 16 vCPUs (Intel Xeon)."]}}